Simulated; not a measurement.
{"formula": "Cu5Zn5Ga2", "space_group": "R-3m", "property": "orbital make-up of the electronic states", "method": {"name": "r²SCAN, with Löwdin's projections of the states", "program": "our DFT code", "known_error": "In our tests on 61 crystals, our DFT code and VASP agreed within 0.05 eV on a centre and 1 point on a share nine times in ten, but another choice of orbitals often changes a share by 10 to 60% of itself, and typically moves a centre by 0.1 eV, or by 0.3 for an early metal's d and 0.7 for a metal's p."}, "notes": ["Our DFT code projects the states on free atoms' orbitals, made orthogonal by Löwdin's method, and our own script averages over energy, so counts and shares are approximate.", "A shell's centre is the mean energy of the middle 80% of its filled states, over all its element's atoms, and its marks are the means around their 10% and 90% points. Its count includes its share of the bonds, so a formally empty shell has one too.", "In our tests against measurement (in arXiv:1505.05245 and arXiv:2007.11150), r²SCAN put the d states of Zn and Cd 1.6 to 3.2 eV too high.", "Energies are from the Fermi level, and states are counted down to −12 eV, or −17 for Zn 3d, Ga 4s and Ga 4p. A shell may have gaps between its marks, so its centre is a mean and needn't be a level. Weight in a distant band can pull a mark far out, and the centre too.", "Densities of states are of both spins, and are converged to about 5%, except beside narrow peaks and in dips. Those at the Fermi level are averaged over about 0.1 eV, so beside a steep edge they take in its tail."], "caution": "Some of these results are doubtful; see the notes after them.", "structure": {"cell": {"a": 4.125, "c": 33.386}, "sites": [["Cu", "3a", 0, 0, 0], ["Cu", "6c", 0, 0, 0.1475], ["Cu", "6c", 0, 0, 0.3792], ["Zn", "3b", 0, 0, 0.5], ["Zn", "6c", 0, 0, 0.221], ["Zn", "6c", 0, 0, 0.3033], ["Ga", "6c", 0, 0, 0.0751]], "relaxed_in": "r²SCAN", "starting_structure": "a calculated one from the Alexandria database"}, "values": {"filled_shells": {"Cu 3d": {"electrons_per_atom": 9.8, "centre_eV": -3.53, "lower_mark_eV": -4.7, "upper_mark_eV": -2.7}, "Zn 3d": {"electrons_per_atom": 10.0, "centre_eV": -7.73, "lower_mark_eV": -8.1, "upper_mark_eV": -7.1}, "Ga 4s": {"electrons_per_atom": 1.5, "centre_eV": -6.98, "lower_mark_eV": -9.9, "upper_mark_eV": -2.0}, "Ga 4p": {"electrons_per_atom": 3.3, "centre_eV": -3.51, "lower_mark_eV": -7.8, "upper_mark_eV": -0.7}}, "states_at_the_fermi_level_per_eV_per_atom": 0.21, "mean_states_per_eV_per_atom_in_ranges_from_the_fermi_level": {"−1.5 to 0 eV": 0.29, "−0.3 to 0 eV": 0.22, "0 to 0.3 eV": 0.19, "0 to 1.5 eV": 0.19}, "shares_at_the_fermi_level_percent": {"Ga 4p": 31, "Cu 3d": 13, "Ga 4s": 3, "Zn 3d": 1, "the rest": 51}, "states_at_the_fermi_level_per_eV_per_atom_of_its_element": {"Cu 3d": 0.064, "Zn 3d": 0.007, "Ga 4s": 0.043, "Ga 4p": 0.39}}, "ground_state": {"method": "r²SCAN", "program": "our DFT code", "energy_above_hull_meV_per_atom": 65, "magnetic_order": "none"}, "notes_on_the_results": {"notes": ["Within 1.5 eV of the Fermi level the density of states, per eV and atom and averaged over about 0.1 eV, is highest (0.36) at −1.40 eV. Within 1.5 eV of the Fermi level it is lowest (0.16) at +0.85 eV.", "The rest of the states lies in shells that aren't named, such as most elements' outer s, or in no orbital, as between the atoms. At the Fermi level it is so large that the named shells are a poor description. Most metals' empty p shells aren't projected on, so their neighbours' counts and shares take in part of that weight.", "The remaining notes are on the crystal's structure and ground state.", "The crystal's relaxation began in space group C2/m with 12 atoms in the primitive cell, and ended within 0.03 Å of the higher symmetry of space group R-3m."]}, "run_times": {"this_property": ["Our DFT code, r²SCAN single point with density of states (12 atoms, 400 k-points, 2,166-point k-mesh for the density of states): 1.8 min on 16 vCPUs (Intel Xeon)."]}}